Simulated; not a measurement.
{"formula": "FeScIrO6", "space_group": "P-31c", "property": "electronic permittivity and Born charges", "method": {"name": "HSE06 perturbation theory, with the ions held, on the structure from r²SCAN+U (U = 2.5 eV on Fe), in its magnetic order", "program": "dft", "known_error": "In our tests of HSE06 on 15 magnetic insulators, beside four in which it gave no value or didn't finish, the electronic permittivity was typically 6% from the measured one, and no crystal's mean error was much over 10%, except in two compounds of Eu, whose values were 20 and 51% too high, but no tested crystal had a moment on a 4d or 5d metal."}, "notes": ["The indices and the reflectance, at normal incidence, hold well below the gap and above the vibrations, and the polarisability is by Clausius and Mossotti's relation. A single permittivity is a mean over directions, and the single index and the reflectance follow from the mean electronic permittivity. The principal indices are listed lowest first, and the birefringence is their spread.", "Tensors have x along a and y in the plane of a and b, and a Born tensor is that of the atom at its site's listed position, with a row for each direction of the field.", "The structure's stability wasn't tested in HSE06.", "The values leave out spin–orbit coupling.", "The remaining notes are on the crystal's structure and ground state.", "The magnetic orders were compared without spin–orbit coupling, which is strong on Ir, and can change which is lowest.", "r²SCAN+U can choose the wrong magnetic order, or give one to a crystal that really has none."], "caution": "Some of these results are doubtful; see the notes after them.", "structure": {"cell": {"a": 5.09, "c": 8.705}, "sites": [["Fe", "2b", 0, 0, 0], ["Sc", "2c", "1/3", "2/3", 0.25], ["Ir", "2d", "2/3", "1/3", 0.25], ["O", "12i", 0.0224, 0.3476, 0.6263]], "relaxed_in": "r²SCAN+U (U = 2.5 eV on Fe)", "starting_structure": "a calculated one from the Alexandria database"}, "values": {"electronic_permittivity": 8.64, "refractive_index": 2.94, "principal_refractive_indices": [2.926, 2.947, 2.947], "birefringence": 0.022, "reflectance_below_the_gap": 0.242, "electronic_polarisability_Å3_per_formula_unit": 16.7, "electronic_permittivity_tensor": [[8.69, 0, 0], [0, 8.69, 0], [0, 0, 8.56]], "born_charges_e": [{"site": "Fe", "mean": 5.63, "tensor": [[5.2, -2.03, 0], [2.03, 5.2, 0], [0, 0, 6.51]]}, {"site": "Sc", "mean": 3.88, "tensor": [[5.12, 0, 0], [0, 5.12, 0], [0, 0, 1.4]]}, {"site": "Ir", "mean": 8.34, "tensor": [[8.56, 0, 0], [0, 8.56, 0], [0, 0, 7.89]]}, {"site": "O", "mean": -2.98, "tensor": [[-2.86, -1.16, -0.21], [-0.45, -3.44, -1.36], [-0.19, -1.88, -2.63]]}]}, "ground_state": {"method": "r²SCAN+U", "program": "dft", "energy_above_hull_meV_per_atom": 99, "magnetic_order": "ferrimagnetic"}, "notes_on_the_results": {"notes": ["Where the gap without exact exchange is narrow or closed, as it is here, HSE06's electronic permittivity can be far off.", "The remaining notes are on the crystal's structure and ground state.", "The crystal has moments on Ir, which has no U, and in our tests on such compounds so narrow a gap in r²SCAN+U was typically a seventh of HSE06's."]}, "run_times": {"this_property": ["HSE06 single point (18 atoms, 48 k-points, spin-polarised): 93 s on 16 vCPUs (AMD EPYC).", "HSE06 DFPT permittivity and Born charges with their ground state (18 atoms, 48 k-points, further k-points of its own for the field's response, spin-polarised): 4.2 min on 32 vCPUs (AMD EPYC).", "Together these used 2.7 vCPU-hours."]}}